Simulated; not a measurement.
{"formula": "K3Ce3ThSe8", "space_group": "R-3m", "property": "magnetic ground state among collinear orders", "method": {"name": "r²SCAN+rVV10", "program": "dft", "known_error": "On compounds of Ce, Yb and the actinides in our tests, it told rightly whether a magnet has a net moment or is an antiferromagnet in 29 of 41, and gave moments to 30 of 43 that have no magnetic order. Its competing phases and elements may have used any of our builds. Put on one zero, their energies agreed within 0.13 meV per atom in nine of ten, but about one magnetic run in fifty ended in another state."}, "notes": ["The moments are spins alone, and a site's is that within a sphere whose radius is about 0.4 of its atom's shortest bond.", "The values with spin–orbit coupling rest on a further run, with no atom moved and the spins started along c. All the others leave it out. A small change in Ce's spin doesn't show that the coupling matters little.", "r²SCAN leaves the 4f electron of trivalent Ce at the Fermi level, which can make an insulator a metal. A partly filled 4f shell has several states in r²SCAN, and a calculation can end in one that is up to 0.1 eV per atom above the lowest.", "The moment on Ce is the spin alone, without the orbital moment, which opposes the spin and is usually larger."], "caution": "Some of these results are doubtful; see the notes after them.", "values": {"magnetic_order": "ferrimagnetic", "kind_of_order_is_decided_in_this_method": false, "net_moment_μB_per_formula_unit": 1.0, "magnetisation_T": 0.023, "site_moments_μB": {"Ce": [1.01, -1.01]}, "with_spin_orbit": {"sizes_of_spin_moments_μB": {"Ce": 1.0}, "net_spin_moment_μB_per_formula_unit": 0.99}, "without_it_on_the_same_k_points": {"sizes_of_spin_moments_μB": {"Ce": 1.01}, "net_spin_moment_μB_per_formula_unit": 1.0}, "list_of_orders": [{"order": "spins opposed in 2/3 of the Ce–Ce pairs at 4.35 Å and 1/3 at 8.00 Å", "energy_meV_per_magnetic_atom": -0.1}, {"order": "parallel spins", "energy_meV_per_magnetic_atom": 0}, {"order": "spins opposed in none of the Ce–Ce pairs at 4.35 Å and all at 8.00 Å", "energy_meV_per_magnetic_atom": 0.1}, {"order": "the ground state's order (spins opposed in 2/3 of the Ce–Ce pairs at 4.35 Å and 2/3 at 8.00 Å)", "energy_meV_per_magnetic_atom": 0.3}]}, "structure": {"cell": {"a": 8.694, "c": 22.773}, "sites": [["K", "9d", 0.5, 0, 0.5], ["Ce", "9e", 0.5, 0, 0], ["Th", "3a", 0, 0, 0], ["Se", "6c", 0, 0, 0.2624], ["Se", "18h", 0.1631, 0.8369, 0.0695]], "relaxed_in": "r²SCAN+rVV10", "starting_structure": "a calculated one from the Alexandria database"}, "ground_state": {"method": "r²SCAN+rVV10", "program": "dft", "energy_above_hull_meV_per_atom": 24}, "notes_on_the_results": {"notes": ["By their coarse meshes of k-points, the list's energies can be several meV off.", "The lowest orders that were compared lie within 1 meV per magnetic atom of each other, so in this method the crystal would order only below about 10 K, if at all, unless other pairs of spins couple more strongly.", "The magnetic order is undecided, since the lowest states are too close to rank with confidence. One of them has opposed spins and no net moment, and the values are for another. Spins are opposed in 2/3 of the Ce–Ce pairs at 4.35 Å.", "No state is clearly lower than this one, of those found from five collinear starts. The list's distances and energies, per Ce, are from rougher runs with fewer k-points, on the structure relaxed from parallel spins. With the full k-points, and relaxed only where that promised a gain, this state lies 0.1 meV per Ce below parallel spins. Relaxing this order promised next to no gain, so its structure is the one to which the parallel start relaxed. The list leaves out the state without moments, which lies at +657.", "Beside the open 4f shell of trivalent Ce, the gap in r²SCAN+rVV10 usually opens at the 4f levels, and one of this size was typically a third of HSE06's in our tests."]}}